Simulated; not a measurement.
{"step": "cyclo[CH(SiH3)CHCHCHCH]* → (Cp)* + SiH3*", "abbreviations": {"Cp": "cyclopentadienyl, C5H5"}, "face": "CoSi₂(111)", "about": "Part of a network of reactions for the thermal atomic layer deposition of CoSi2 on itself. The slab was cut from the crystal at rev-vdW-DF2's lattice (a = 5.349 Å), and is 10.7 Å thick, with its lowest 50% of atoms held and Si outermost. In rev-vdW-DF2 it had the lowest surface energy of 18 endings of 9 low-index faces that aren't polar, each in its smallest cell, at chemical potentials midway between those of the film's equilibria with its two neighbouring solids. In rev-vdW-DF2's tests of this slab with Cl, CO and an adatom, a finer k-mesh than the energies' moved an energy of adsorption by up to 0.02 eV (1.6%), a wider cell (where the site was the same) by 0.01 eV (1.2%), and more held layers by 0.09 eV (7.5%), where the percentages are of those energies' mean size.", "method": "Plane-wave PAW DFT in our DFT code. rev-vdW-DF2 made the structures and vibrations, from starts that learned potentials proposed, and r²SCAN+rVV10, optB88-vdW and RPBE are single points on those structures. optB88-vdW is close kin to rev-vdW-DF2, so their agreement shows little, and RPBE has no dispersion, so it binds large fragments too weakly. A star marks what is adsorbed. Each fragment is alone in its cell on a clean face, where a film that grows is crowded and rough. Energies are electronic, with no zero-point energy unless they say so. The slab is Co36Si72, with its lowest 54 atoms held, in a cell of 1.12 nm² by 30 Å, with a dipole correction. Its k-mesh is 2×2 shifted for structures and 3×3 shifted for energies, which are extrapolated from a Gaussian smearing of 0.2 eV. Each energy had a search for lower electronic states. rev-vdW-DF2's also tested for a magnet, and the other methods have spin only where it found one. Wavenumbers are with the slab held still, so by the reduced mass the stretch of a bond to one of its atoms is too low, by up to about half where that atom is much the lighter. Reactants and products are each at their lowest found, and apart, from runs that aren't among those timed here. For a metal complex that any cycle doses, a whole silane, H2, O2, O3 and N2O, that is only among the forms in which it lands from the gas. Free molecules and solids were relaxed in rev-vdW-DF2 too, in cells and meshes of their own, and each method has one cutoff for them and the slab. Atoms count as bonded within 1.22 times the sum of their covalent radii plus 0.1 Å, and hollows of different stacking aren't told apart.", "search": "The learned potential PET-MAD began 18 scans and 40 guesses with the bonds half made, and refined the lowest, which it also tried at 24 other places. Another learned potential climbed from 32 copies of the lowest tops. DFT tried 4 of the lowest paths, and a lower one may exist. Moves between sites and conformers are taken to be faster than the step. One calculator jumped between all these structures, which is the likely cause of any warning on its trajectory's energy.", "known_errors": ["Against 15 barriers of small molecules on Ru, Rh, Ir and NiAl, derived from measurements (three are those of functionals that match molecular beams, one of them RPBE), the mean absolute error was 0.41 eV (46% of the mean size) in rev-vdW-DF2, 0.50 (55%) in r²SCAN+rVV10, 0.35 (39%) in optB88-vdW and 0.16 (18%) in RPBE. On average rev-vdW-DF2 put the 7 from the gas 0.56 eV (77%) too low, the 5 splittings on the surface 0.29 eV (31%) too low and the 3 recombinations 0.28 eV (22%) too high. In rev-vdW-DF2, 29 differences between them of over 0.2 eV (0.87 on average) were 58% off, and 86% had the right sign. So rev-vdW-DF2 missed our pass mark (0.2 eV and 25%, with differences under 50% off and 85% right in sign). RPBE met it. Trends between faces are barely tested. No measured case had a halogen, a precursor or a large ligand, or was on Mo or a silicide.", "A random 162 steps were searched again on PET-MAD alone, about three times as hard and from another seed. In rev-vdW-DF2 its top was over 0.1 eV lower (about 14% of a typical barrier) in 24, and that much higher in 11. Only 10 of the lower ones were converged saddles that lead to the products, and those were at most 0.5 eV lower.", "As a test of the program alone, VASP made r²SCAN+rVV10 single points on the same structures for 1099 steps of smaller fragments without spin. Its barriers differed from our DFT code's by a mean 0.004 eV (0.6% of their mean size), and by at most 0.03."], "outcome": "The top is a saddle that was converged on DFT's forces, with a negative curvature along its mode. DFT relaxations from its two sides gave the structures before and after it. Those could stop at 0.05 eV/Å, so either may be a shelf and no true minimum.", "top_above_the_reactants_eV": {"rev-vdW-DF2": 1.11, "r²SCAN+rVV10": 1.18, "optB88-vdW": 1.13, "RPBE": 0.98, "range": "0.20 eV, 18% of their mean size (0.07 eV without RPBE)"}, "top_above_the_free_molecule_eV": {"rev-vdW-DF2": 0.32, "r²SCAN+rVV10": 0.22, "optB88-vdW": 0.32, "RPBE": 1.41, "range": "1.19 eV, 210% of their mean size (0.10 eV without RPBE)", "signs": "agree"}, "reaction_energy_eV": {"rev-vdW-DF2": -0.69, "r²SCAN+rVV10": -0.93, "optB88-vdW": -0.5, "RPBE": -0.6, "range": "0.43 eV, 63% of their mean size (0.43 eV without RPBE)", "signs": "agree"}, "rates": {"about": "By transition-state theory, at kT/h over the highest in free energy of the top and the two sides, with no tunnelling, diffusion or count of equivalent paths. Where two fragments meet, a constant is per site, and is to be multiplied by both coverages. The adsorbate's atoms vibrate harmonically on a rigid slab, with imaginary modes and those under 50 cm⁻¹ raised to that, which understates the entropy of what is loosely bound.", "°C": [200, 300, 400], "forward": {"rev-vdW-DF2_zero_point_change_to_the_top_eV": -0.05, "rev-vdW-DF2_prefactor_over_the_top_at_300_°C_per_s": "1.8e+13", "log10_rate_constant_per_s": {"rev-vdW-DF2": [1.9, 3.9, 5.4], "r²SCAN+rVV10": [1.1, 3.3, 4.8], "optB88-vdW": [1.7, 3.8, 5.2], "RPBE": [3.2, 5.0, 6.3], "range": [2.1, 1.7, 1.5], "range_without_RPBE": [0.8, 0.6, 0.6]}}, "backward": {"rev-vdW-DF2_zero_point_change_to_the_top_eV": -0.01, "rev-vdW-DF2_prefactor_over_the_top_at_300_°C_per_s": "1.1e+13", "log10_rate_constant_per_s": {"rev-vdW-DF2": [-6.0, -2.7, -0.3], "r²SCAN+rVV10": [-9.4, -5.4, -2.7], "optB88-vdW": [-4.2, -1.2, 1.0], "RPBE": [-3.7, -0.8, 1.3], "range": [5.7, 4.6, 4.0], "range_without_RPBE": [5.2, 4.2, 3.7]}}, "from_the_gas": {"about": "Of an ideal gas that is trapped at every collision, and then either leaves or takes this step, on 15 sites a nm².", "collisions_per_site_and_s_at_10_Pa": [8200.0, 7500.0, 6900.0], "log10_chance_per_collision": {"rev-vdW-DF2": [-8.5, -7.8, -7.2], "r²SCAN+rVV10": [-7.5, -6.9, -6.5], "optB88-vdW": [-8.5, -7.8, -7.3], "RPBE": [-20.0, -17.3, -15.4], "range": [12.5, 10.4, 8.9], "range_without_RPBE": [1.0, 0.9, 0.8]}}}, "in_rev-vdW-DF2": {"apart": {"cyclo[CH(SiH3)CHCHCHCH]*": "C to 1 Si (×2)", "(Cp)*": "C to 1 Si; C to 1 Co and 1 Si (×2)", "SiH3*": "Si to 1 Co and 3 Si"}, "along_the_path": {"before": {"eV_against_the_top_on_the_structures_mesh": -1.04, "parting_Si1–C5_Å": 1.92, "bonded": "C to 1 Si"}, "top": {"eV_against_the_top_on_the_structures_mesh": 0.0, "parting_Si1–C5_Å": 2.28, "bonded": "Si to 1 Si; C to 1 Si"}, "after": {"eV_against_the_top_on_the_structures_mesh": -1.37, "parting_Si1–C5_Å": 4.16, "bonded": "Si to 1 Si; C to 1 Co and 1 Si (×2); C to 1 Si"}}, "at_the_top": {"bonds_to_the_slab_Å": {"Si1–Si(s)": [2.72], "C7–Si(s)": [1.98]}, "own_bonds_Å": {"Si1–H2": 1.52, "Si1–H3": 1.5, "Si1–H4": 1.5, "Si1–C5": 2.28, "C5–C7": 1.5, "C7–C9": 1.46, "C9–C11": 1.38, "C5–C13": 1.41, "C11–C13": 1.42}, "bader_charge_e": -0.37, "bader_charges_e": {"Si1": 2.12, "C5": -0.26, "C7": -0.52, "C9": -0.03, "C11": -0.02, "C13": -0.02}, "work_function_eV": {"clean": 5.15, "with_it": 4.55}, "largest_move_of_a_slab_atom_Å": 0.06, "wavenumbers_cm-1": "234i 48 66 77 127 146 170 214 250 287 491 532 580 642 746 774 808 822 830 863 879 913 925 963 983 1019 1055 1083 1102 1185 1270 1342 1396 1472 1904 2066 2117 2922 2966 3103 3113 3129", "structure_Å": "Si1 0.00 0.00 2.48; H2 -0.52 -1.32 1.91; H3 -1.13 0.39 3.39; H4 1.23 -0.34 3.26; C5 0.48 2.23 2.36; H6 1.27 1.99 1.65; C7 -0.82 2.87 1.94; H8 -1.69 2.20 1.82; C9 -1.10 3.86 2.97; H10 -2.03 4.44 3.02; C11 -0.08 3.86 3.91; H12 -0.03 4.50 4.79; C13 0.88 2.90 3.53; H14 1.85 2.76 4.01; Si(s) 1.17 -0.02 0.01; Si(s) -0.71 3.34 0.02"}}, "notes": ["cyclo[CH(SiH3)CHCHCHCH]* is taken as it lands from the gas, with no full bond from its Si to the slab. A form with one may be much lower, and may be the one in which it lands on another face.", "In RPBE the reactant lies above the free molecule at this structure, so that method's rates here mean little."], "run_times": ["a search for a fragment's poses with the learned potential PET-MAD (122 atoms): 1,880 s on 16 vCPUs (AMD EPYC).", "a search for a step's saddles with the learned potential PET-MAD (122 atoms): 3,125 s on 16 vCPUs (AMD EPYC).", "rev-vdW-DF2 search for a saddle and its ends in our DFT code, with the learned potential PET-MAD choosing the steps, 2 runs (122 atoms): 1,366 to 1,777 s each on 16 vCPUs (AMD EPYC).", "rev-vdW-DF2 relaxation of a slab in our DFT code (108 atoms): 32 s on 16 vCPUs (AMD EPYC).", "rev-vdW-DF2 single point on a slab in our DFT code, with a search for lower electronic states, 3 runs (108 to 122 atoms): 27 to 543 s each on 16 vCPUs (AMD EPYC).", "r²SCAN+rVV10 single point on a slab in our DFT code, with a search for lower electronic states, 2 runs (108 to 122 atoms): 159 to 257 s each on 16 vCPUs (AMD EPYC).", "optB88-vdW single point on a slab in our DFT code, with a search for lower electronic states, 2 runs (108 to 122 atoms): 43 to 112 s each on 16 vCPUs (AMD EPYC).", "RPBE single point on a slab in our DFT code, with a search for lower electronic states, 2 runs (108 to 122 atoms): 38 to 75 s each on 16 vCPUs (AMD EPYC).", "searches for saddles and their ends with a learned potential, and not DFT (122 atoms): 16 s on one shared H100.", "rev-vdW-DF2 force constants of an adsorbate by finite differences in our DFT code, 3 runs (122 atoms): 603 to 807 s each on 16 vCPUs (AMD EPYC)."]}